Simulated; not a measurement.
{"formula": "BaCaMnS3", "space_group": "Cmcm", "property": "lattice thermal conductivity", "of": {"temperature_K": 300}, "method": {"name": "harmonic phonons by finite displacements in r²SCAN+rVV10", "program": "Our DFT code for the forces and phonopy 4.13 for the interpolation, with our own scripts for the force constants and sums", "known_error": "In our tests of r²SCAN, 11 of 136 crystals with a measured structure had an imaginary mode, and in 7 crystals whose lowest mode was at 20i to 73i cm⁻¹, VASP's lay within 9 cm⁻¹ of it."}, "notes": ["Its magnetic state has less symmetry than its space group, as has any distortion that comes with it, which can split modes, and where it makes two kinds of one named point, the softer is listed.", "Wavevectors q are in the reciprocal axes of the conventional cell. After ≡ comes the shortest equivalent one.", "The remaining notes are on the crystal's structure and ground state.", "Without a U, the gap in r²SCAN+rVV10 of a compound with moments on an open d shell can be several times too narrow.", "r²SCAN+rVV10 can choose the wrong magnetic order, or give one to a crystal that really has none."], "structure": {"cell": {"a": 4.116, "b": 13.625, "c": 10.521}, "sites": [["Ba", "4c", 0, 0.2537, 0.25], ["Ca", "4a", 0, 0, 0], ["Mn", "4c", 0, 0.5309, 0.25], ["S", "4c", 0, 0.9342, 0.25], ["S", "8f", 0, 0.3661, 0.5704]], "relaxed_in": "r²SCAN+rVV10", "starting_structure": "a calculated one from the Open Quantum Materials Database"}, "values": {"conductivity_W_per_m_K": null}, "ground_state": {"method": "r²SCAN+rVV10", "program": "our DFT code", "energy_above_hull_meV_per_atom": 40, "magnetic_order": "antiferromagnetic"}, "notes_on_the_results": {"notes": ["No conductivity was calculated, since the Boltzmann equation needs every phonon to be real.", "There are imaginary modes at 1 of the 8 wavevectors that were calculated. The lowest calculated mode is 26i cm⁻¹ at the zone-boundary point q = (1, 0, 0) ≡ (0, 1, 0). It has 54% of its kinetic energy on Ba, 25% on S and 11% on Ca, and moves the atoms mostly along c. So the crystal would distort at 0 K, unless zero-point motion prevents it. Heat can make such a structure stable, which harmonic phonons can't show."]}, "run_times": {"this_property": ["Our DFT code, r²SCAN+rVV10 single point, 97 runs (spin-polarised): from 22 s (24 atoms, 48 k-points) to 61 s (48 atoms, 24 k-points) on 16 vCPUs, summing to 70 min.", "Our DFT code, PBEsol+U single point (24 atoms, 20 k-points, spin-polarised): 19 s on 4 vCPUs (AMD EPYC).", "Our DFT code, PBEsol+U single point (24 atoms, 72 k-points, spin-polarised): 20 s on 16 vCPUs (AMD EPYC).", "Our DFT code, PBEsol+U relaxation (24 atoms, 20 k-points, spin-polarised, 5 steps): 19 s on 16 vCPUs (AMD EPYC).", "Our DFT code, PBEsol+U single point with band energies, 3 runs (24 atoms, 72 k-points, spin-polarised): from 20 s (bands at 9 k-points) to 46 s (bands at 70 k-points) on 16 vCPUs (AMD EPYC), summing to 92 s.", "Our DFT code, PBEsol+U DFPT permittivity and Born charges with their ground state (24 atoms, 36 k-points, further k-points of its own for the field's response, spin-polarised): 86 s on 16 vCPUs (Intel Xeon).", "phonopy, phonon spectrum and thermal properties from given force constants (12 atoms): 4 s on 4 vCPUs (AMD EPYC).", "phonopy, phonon density of states from given force constants (12 atoms): 2 s on 4 vCPUs (AMD EPYC).", "Together these used 20 vCPU-hours."]}}